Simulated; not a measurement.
{"kind": "the pinning of a ferroelectric domain wall by a point defect", "material": "Hf₀.₅Zr₀.₅O₂ (ordered, in planes that alternate along c)", "phase": "the polar orthorhombic phase (Pca2₁), with its long axis a, its polar and spacer layers of oxygen stacked along b, and its polar axis c. Its non-polar parent is taken as the cubic fluorite", "condition": "a bulk crystal strained across its polar axis, by +1% in both directions, with c relaxed, as in a film", "wall": "180° wall on (010), with the tetragonal pattern reversed and the polar layers in register, which is locally Pbca", "domains": "B is A under the operation (a,b,−c) about a cation's site of the cubic fluorite. The tetragonal pattern is the oxygen columns' alternating shift along a.", "route": "As the wall moves, the threefold oxygens pass through the cations' plane, into the next tetrahedron along c. A layer that is half switched shears towards the monoclinic phase, and isn't counted as a form of this wall.", "defect": "Zr in place of Hf, neutral", "site": "at (0, 0, 0) of the non-polar parent's cell", "method": "Plane-wave PAW DFT at 0 K, with no applied field and no zero-point energy, in our DFT code, whose builds are named with the runs below. The main method is r²SCAN+rVV10, on whose forces the structures were relaxed. The periodic cell has 168 sites and two walls, and is 36 Å long. Its vectors are held at the clean cell's, midway through a step. The defect repeats every 7.3 Å along the wall, one to 53 Å², and every energy is for that area. One wall was put at 4 places, 5.1 Å apart. At each, the defect began on its own site, wherever the switching had carried that, and its diffusion wasn't searched. Deep in a domain the defect lies 11.4 Å or more from either wall. Each time DFT relaxed it, the learned potential PET-MAD then relaxed 11 shaken copies, and DFT tried the lowest other forms that it found, and those from the wall's other places, if any. PET-MAD also relaxed up to 10 starts each time with one nearby oxygen moved by about 1 Å. DFT tried up to three low forms from those, and any like forms from the other places, short of a hop, which lowered none of the structures. A wall's stated distance leaves out any slide or lean of under a fifth of a step. At its lowest place, the host's moves and any empty site count from a clean cell whose wall lies only about there, which can shift them by 0.1 Å or more. A climbing elastic band joins each place to the next. It began on the clean wall's path, and on another too where PET-MAD found a lower one from other orders of the moving rows. The values in r²SCAN, PBEsol, LDA and HSE06 are single points on the main method's structures, stretched to each one's own lattice, which tend to agree better than separate relaxations would. Our DFT code's energies are on a shifted 2×2×1 k-mesh, at a cutoff of 540 eV (510 in HSE06). Its search for lower electronic states was on for each of those points, which were closed shells, without spin.", "numerical_checks": "For 55 cases in AlN, GaN and ZnO, a cell of 1.5 or 2 times the area, with longer columns, changed 54 bindings by 0.012 eV on average (7% of their mean size, and 0.15 eV at most, though some under 0.04 eV rose by half or more), and one by 0.22 eV, or 46% (GaN's N vacancy with a charge of +3, which took another form in the wider cell). But the barrier through the defect, less the clean wall's, fell in 46 of the 47 that have one, on average by about 100% of its mean size, and in nine enough to change its sign. For three defects in PbTiO₃, at 2.25 times the area, those two changes were 27% and 87%. For six at HfO₂'s Pbca wall, at twice the area, they were 7% and 104%, and for a charged vacancy the second changed sign. At another of HfO₂'s (010) walls three bindings fell by 8 to 38%, most for a charged vacancy that had held the wall partway through a step. So barriers, and such bindings, hold only for the cell that is named. Other walls of fluorites, and the niobates, hadn't been compared so. In 16 cases VASP's bindings on the same structures differed by 4% on average. Three times as many shaken copies changed none of 15 defects in AlN, HfO₂ and PbTiO₃ by over 1 meV, but shakes can miss a lower form altogether. Only fluorites can have had such starts, and the method says if they did. ", "series": ["The 180° wall on (010), with the tetragonal pattern reversed and the polar layers in register, which is locally Pbca, moving so that the threefold oxygens pass through the cations' plane, into the next tetrahedron along c, in Hf₀.₅Zr₀.₅O₂ (ordered, in planes that alternate along c), a bulk crystal strained across its polar axis, by +1% in both directions, with c relaxed, as in a film, with a defect at (0, 0, 0) of the non-polar parent's cell, in a supercell of 168 sites, changing the defect", "The 180° wall on (010), with the tetragonal pattern reversed and the polar layers in register, which is locally Pbca, moving so that the threefold oxygens pass through the cations' plane, into the next tetrahedron along c, in Hf₀.₅Zr₀.₅O₂ (ordered, in planes that alternate along c), with Zr in place of Hf, neutral, at (0, 0, 0) of the non-polar parent's cell, changing the biaxial strain"], "lab_check": "No measured wall energy, barrier or binding energy was found for HfO₂ or ZrO₂, so these values are unchecked. Of the first twelve 180° walls calculated in Hf₀.₅Zr₀.₅O₂, the main method's lowest is the one that is locally Pbca, which is the one that has been imaged (PMC8814215). That is a weak test, since earlier calculations agree. A preprint's line scans find more La at two of HfO₂'s walls than in the domains (arXiv:2603.15041), and our mark, set beforehand, was that La paired with a vacancy binds by over 0.05 eV at more than half of the walls. It does so at four of the six that were calculated, one of them by only 0.07 eV, and the other two give no binding, since the vacancy hops. That too is weak, as it tests only a sign, and our rule for telling a hop was settled after those runs.", "frame": "The wall lies in the xy plane, with the domain A above it and B below, and a step moves it upwards, so that B grows. From the non-polar parent, A's cations are shifted against its anions towards +x, and B's towards −x, and at a 90° wall both towards +z as well. A row is a line of atoms along x.", "meanings": "The binding energy is how far the lowest of the wall's places lies below the defect deep in the domain that it prefers. It's about zero or negative for a defect that repels the wall. The highest climb is the largest rise from any place to a later one as the wall passes, where steps beyond those calculated are taken to have the clean barrier.", "binding_energy_eV": {"r²SCAN+rVV10": 0.002, "r²SCAN": 0.002, "PBEsol": 0.001, "LDA": 0.001, "HSE06": 0.001}, "energy_deep_in_B_less_that_deep_in_A_eV": {"r²SCAN+rVV10": 0.0, "r²SCAN": 0.0, "PBEsol": 0.0, "LDA": 0.001, "HSE06": -0.001}, "clean_wall's_barrier_eV": {"r²SCAN+rVV10": 0.78, "r²SCAN": 0.82, "PBEsol": 0.762, "LDA": 0.783, "HSE06": 0.897}, "barrier_of_the_step_through_the_defect_upwards_and_downwards_eV": {"r²SCAN+rVV10": [0.784, 0.778], "r²SCAN": [0.826, 0.82], "PBEsol": [0.765, 0.76], "LDA": [0.787, 0.781], "HSE06": [0.9, 0.895]}, "highest_climb_to_pass_the_defect_upwards_and_downwards_eV": {"r²SCAN+rVV10": [0.787, 0.785], "r²SCAN": [0.826, 0.824], "PBEsol": [0.768, 0.766], "LDA": [0.79, 0.789], "HSE06": [0.901, 0.9]}, "agreement": "Every method puts the defect's binding energy to the wall within 0.02 of zero. Every method puts the barrier of the step through the defect, as the mean of its two directions, less the clean wall's within 0.02 of zero. Every method puts the highest climb to pass the defect, in the harder direction, less the clean wall's barrier within 0.02 of zero.", "as_the_wall_passes": {"states": ["defect deep in A", "wall 8.9 Å below the defect", "top of band 1", "wall 3.8 Å below the defect", "top of band 2", "wall 1.3 Å above the defect", "top of band 3", "wall 6.3 Å above the defect", "defect deep in B"], "energies_eV": {"r²SCAN+rVV10": [0.0, 0.0, 0.774, -0.002, 0.782, 0.004, 0.785, 0.001, 0.0], "r²SCAN": [0.0, -0.001, 0.813, -0.003, 0.823, 0.003, 0.823, 0.001, 0.0], "PBEsol": [0.0, 0.0, 0.757, -0.001, 0.764, 0.004, 0.766, 0.001, 0.0], "LDA": [0.0, 0.001, 0.779, -0.001, 0.786, 0.005, 0.789, 0.002, 0.001], "HSE06": [0.0, -0.001, 0.892, -0.002, 0.898, 0.002, 0.899, 0.0, -0.001]}}, "in_r²SCAN+rVV10": {"clean_wall_energy_mJ_per_m2": -9, "single_domain": {"lattice_Å": {"a": 5.303, "b": 5.089, "c": 5.032}, "tensile_stress_GPa": {"a": 4.4, "b": 4.6, "c": 0.0}, "change_of_polarisation_as_the_wall_passes_by_Berry_phases_µC_per_cm2": 136.8}, "deep_in_A": {"Zr in place of Hf": {"distances_to_the_nearest_counter_ions_Å": [2.05, 2.13, 2.14, 2.15, 2.16, 2.27, 2.27, 3.28], "Bader_charge": 2.69}, "furthest_move_of_a_host_atom": "O, by 0.02 Å"}, "deep_in_B": {"Zr in place of Hf": {"distances_to_the_nearest_counter_ions_Å": [2.05, 2.13, 2.14, 2.14, 2.16, 2.27, 2.27, 3.28], "Bader_charge": 2.69}, "furthest_move_of_a_host_atom": "O, by 0.02 Å"}, "at_the_lowest_of_the_wall's_places": {"Zr in place of Hf": {"distances_to_the_nearest_counter_ions_Å": [2.06, 2.13, 2.15, 2.15, 2.16, 2.26, 2.27, 3.32], "Bader_charge": 2.69}, "furthest_move_of_a_host_atom": "O, by 0.02 Å"}}, "from_the_last_filled_level_to_the_first_empty_one_on_the_k-mesh_deep_in_A_deep_in_B_and_at_the_lowest_place_eV": {"r²SCAN+rVV10": [4.56, 4.56, 4.57], "HSE06": [5.67, 5.67, 5.68], "with_the_walls_and_no_defect": {"r²SCAN+rVV10": 4.58, "HSE06": 5.7}}, "structure_in_r²SCAN+rVV10": {"about": "The atoms within 3.9 Å of the defect at the lowest of the wall's places, in Å from it.", "atoms": ["Zr 0.000 0.000 0.000", "O 0.677 -0.874 -1.735", "O -1.260 -1.399 1.006", "O 1.250 1.062 1.386", "O 0.663 1.787 -0.994", "O -1.861 0.500 -0.966", "O -1.261 1.264 1.388", "O 1.250 -1.603 1.007", "O -1.831 -2.152 -1.746", "O 3.180 0.496 -0.964", "Zr 2.512 2.317 -0.001", "Zr -2.522 2.314 -0.001", "Zr 2.515 -0.335 2.382", "Zr -2.521 -0.333 2.381", "Hf -0.001 2.653 2.373", "Hf -0.003 -2.654 2.376", "O 0.689 -0.897 3.393", "Zr -2.492 -0.344 -2.716", "O 0.651 -3.521 -0.989", "Zr 2.546 -0.345 -2.716", "Hf 0.024 -2.641 -2.724", "Hf 0.024 2.667 -2.723"]}, "run_times": ["r²SCAN+rVV10 relaxation of the unit cell in our DFT code, with starts or steps proposed by the learned potential PET-MAD, and its Berry phases, 2 runs (12 atoms): 55 to 118 s each on 8 vCPUs (AMD EPYC).", "r²SCAN+rVV10 relaxations and elastic bands of a clean wall in our DFT code, with starts or steps proposed by the learned potential PET-MAD and a rough term for long-range fields (84 atoms): 1,960 s on 16 vCPUs (AMD EPYC).", "r²SCAN+rVV10 single points in our DFT code, with a search for lower electronic states, 3 runs (84 to 168 atoms): 310 to 2,291 s each on 16 vCPUs (AMD EPYC, Intel Xeon).", "r²SCAN+rVV10 relaxations and elastic bands of the clean wall in the defect's cell, in our DFT code, with starts or steps proposed by the learned potential PET-MAD (168 atoms): 2,421 s on 16 vCPUs (AMD EPYC).", "r²SCAN+rVV10 relaxations of the defect with the wall at one place, in our DFT code, with starts or steps proposed by the learned potential PET-MAD, 6 runs (168 atoms): 132 to 291 s each on 16 vCPUs (AMD EPYC, Intel Xeon).", "r²SCAN+rVV10 relaxations in our DFT code, where the defect's forms at the wall's places differed, from each other's: 7 s on 16 vCPUs (AMD EPYC).", "a search by the learned potential PET-MAD for forms of the defect with one anion moved far, and r²SCAN+rVV10 relaxations in our DFT code of any low ones, 6 runs: 84 to 185 s each on 16 vCPUs (Intel Xeon).", "r²SCAN+rVV10 elastic bands of one step of the wall, in our DFT code, with starts or steps proposed by the learned potential PET-MAD, 3 runs (168 atoms): 826 to 2,293 s each on 16 vCPUs (AMD EPYC, Intel Xeon).", "r²SCAN relaxation of the unit cell in our DFT code, with starts or steps proposed by the learned potential PET-MAD, and its Berry phases, 2 runs (12 atoms): 61 to 97 s each on 8 vCPUs (AMD EPYC).", "r²SCAN single points in our DFT code, with a search for lower electronic states, 2 runs (168 atoms): 679 to 1,085 s each on 16 vCPUs (AMD EPYC, Intel Xeon).", "PBEsol relaxation of the unit cell in our DFT code, with starts or steps proposed by the learned potential PET-MAD, and its Berry phases, 2 runs (12 atoms): 62 to 91 s each on 8 vCPUs (AMD EPYC).", "PBEsol single points in our DFT code, with a search for lower electronic states, 2 runs (168 atoms): 178 to 288 s each on 16 vCPUs (AMD EPYC, Intel Xeon).", "LDA relaxation of the unit cell in our DFT code, with starts or steps proposed by the learned potential PET-MAD, and its Berry phases, 2 runs (12 atoms): 55 to 94 s each on 8 vCPUs (AMD EPYC).", "LDA single points in our DFT code, with a search for lower electronic states, 2 runs (168 atoms): 146 to 295 s each on 16 vCPUs (AMD EPYC).", "HSE06 relaxation of the unit cell in our DFT code, with starts or steps proposed by the learned potential PET-MAD, 2 runs (12 atoms): 60 to 105 s each on 8 vCPUs (AMD EPYC).", "HSE06 single points in our DFT code, with a search for lower electronic states (168 atoms): 97 s on one H100.", "HSE06 single points in our DFT code, with a search for lower electronic states (168 atoms): 8,261 s on 16 vCPUs (AMD EPYC)."]}